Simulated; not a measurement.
{"formula": "BiMgF5", "space_group": "P2_1/c", "property": "orbital make-up of the electronic states", "method": {"name": "r²SCAN, with Löwdin's projections of the states", "program": "our DFT code", "known_error": "In our tests on 61 crystals, our DFT code and VASP agreed within 0.05 eV on a centre and 1 point on a share nine times in ten, but another choice of orbitals often changes a share by 10 to 60% of itself, and typically moves a centre by 0.1 eV, or by 0.3 for an early metal's d and 0.7 for a metal's p."}, "notes": ["Our DFT code projects the states on free atoms' orbitals, made orthogonal by Löwdin's method, and our own script averages over energy, so counts and shares are approximate.", "A shell's centre is the mean energy of the middle 80% of its filled states, over all its element's atoms, and its marks are the means around their 10% and 90% points. Its count includes its share of the bonds, so a formally empty shell has one too.", "What a shell has below the lowest energy that is counted, as in the 2s bands of N, O and F, is left out, so its count can be short.", "Energies are from the valence-band top, and states are counted down to −12 eV, or −17 for Bi 6s. A shell may have gaps between its marks, so its centre is a mean and needn't be a level. Weight in a distant band can pull a mark far out, and the centre too.", "The shares of the highest filled and the lowest empty state are means over any states that are degenerate with them. Those within 0.3 eV can differ, since a flatter band nearby can outweigh that state.", "The rest of the states lies in shells that aren't named, such as most elements' outer s, or in no orbital, as between the atoms. Most metals' empty p shells aren't projected on, so their neighbours' counts and shares take in part of that weight.", "These states are calculated without spin–orbit coupling, which would split Bi 6p.", "The remaining notes are on the crystal's structure and ground state.", "Without spin–orbit coupling, the gap in r²SCAN of a compound of Pb, Bi or Po can be far wider than the real one, as it is in PbTe and Bi₂Te₃.", "With spin–orbit coupling a gap in r²SCAN is usually too narrow, so it needn't be nearer the real one than the gap without."], "values": {"filled_shells": {"Bi 6s": {"electrons_per_atom": 1.8, "centre_eV": -6.65, "lower_mark_eV": -8.5, "upper_mark_eV": -0.2}, "Bi 6p": {"electrons_per_atom": 1.0, "centre_eV": -3.31, "lower_mark_eV": -4.3, "upper_mark_eV": -1.2}, "F 2p": {"electrons_per_atom": 5.7, "centre_eV": -2.13, "lower_mark_eV": -3.9, "upper_mark_eV": -0.8}}, "shares_within_0.3_eV_of_the_valence_band_top_percent": {"F 2p": 73, "Bi 6s": 21, "Bi 6p": 4, "the rest": 1}, "shares_within_0.3_eV_of_the_conduction_band_bottom_percent": {"Bi 6p": 69, "F 2p": 12, "Bi 6s": 2, "the rest": 17}, "shares_of_the_highest_filled_state_percent": {"F 2p": 71, "Bi 6s": 24, "Bi 6p": 4, "the rest": 1}, "shares_of_the_lowest_empty_state_percent": {"Bi 6p": 69, "F 2p": 11, "Bi 6s": 2, "the rest": 19}}, "structure": {"cell": {"a": 4.926, "b": 9.807, "c": 8.153, "beta": 95.11}, "sites": [["Bi", "4e", 0.0495, 0.2406, 0.3997], ["Mg", "4e", 0.4518, 0.508, 0.3065], ["F", "4e", 0.1298, 0.6292, 0.3277], ["F", "4e", 0.2299, 0.1483, 0.6998], ["F", "4e", 0.234, 0.6071, 0.7003], ["F", "4e", 0.3455, 0.1028, 0.0027], ["F", "4e", 0.443, 0.1257, 0.3679]], "relaxed_in": "r²SCAN", "starting_structure": "a calculated one from the Alexandria database"}, "ground_state": {"method": "r²SCAN", "program": "our DFT code", "energy_above_hull_meV_per_atom": 69, "magnetic_order": "none"}, "notes_on_the_results": {"notes": ["The remaining notes are on the crystal's structure and ground state.", "Another structure of this formula, one from the Materials Project in space group C2/c, lies 8 meV per atom below the crystal."]}, "run_times": {"this_property": ["Our DFT code, r²SCAN single point with density of states (28 atoms, 45 k-points, 504-point k-mesh for the density of states): 61 s on 16 vCPUs (AMD EPYC)."]}}